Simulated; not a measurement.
{"material": "amorphous Sb₃₉As₂₂Te₃₉", "nominal_atomic_percent": {"As": 22.0, "Sb": 39.0, "Te": 39.0}, "how_its_cells_were_made": "A learned potential (a NEP) cooled 6 melts of about 100 atoms (starting temperature 1200 K) at 0.7 to 2.1 K/ps, under 0.3 GPa, and another, PET-MAD, annealed them. VASP, in r²SCAN+rVV10 without spin, then relaxed each glass's atoms and volume at 0 K. The melts were cooled under a load, which was chosen to bring six trial glasses near their measured densities. So fast a quench leaves more disorder than a real glass has, and the composition may really crystallise or unmix.", "cell": "Number 5 of 6. One cell's values scatter about the glass's.", "atoms_in_the_cell": {"As": 22, "Sb": 38, "Te": 38}, "structure": {"method": "A learned potential's quench, last relaxed in r²SCAN+rVV10 by our DFT code.", "cubic_cell_side_angstrom": 14.604, "positions_angstrom": {"As": [[1.81, 5.53, 1.41], [4.93, 9.62, 12.68], [12.78, 2.53, 9.67], [4.29, 8.37, 5.94], [11.55, 13.54, 7.05], [10.56, 1.84, 0.09], [8.13, 9.44, 5.63], [10.98, 8.02, 13.64], [14.14, 0.89, 12.72], [10.26, 11.88, 0.49], [8.05, 4.6, 9.96], [11.73, 11.47, 5.69], [1.11, 4.03, 12.07], [9.02, 3.32, 13.43], [9.88, 3.33, 11.1], [13.39, 3.14, 11.99], [7.88, 13.94, 13.5], [0.91, 5.38, 10.06], [8.28, 9.12, 1.3], [2.34, 3.18, 0.9], [3.36, 7.2, 3.91], [14.44, 3.87, 8.42]], "Sb": [[9.24, 11.61, 4.53], [8.92, 6.59, 0.65], [8.4, 8.01, 8.75], [5.09, 7.25, 11.39], [10.82, 10.6, 12.75], [3.47, 5.78, 8.81], [11.38, 6.05, 2.23], [1.28, 12.92, 3.66], [12.26, 12.74, 9.56], [8.69, 0.21, 1.25], [6.95, 1.73, 12.78], [4.72, 8.46, 0.53], [4.53, 0.51, 1.63], [12.3, 9.18, 7.06], [0.18, 6.04, 13.86], [8.75, 5.15, 5.23], [0.03, 1.74, 0.86], [1.1, 6.65, 5.46], [8.73, 0.76, 5.25], [14.09, 10.6, 8.86], [13.22, 11.79, 3.38], [8.01, 6.91, 11.4], [6.23, 1.13, 8.45], [6.76, 8.63, 3.43], [3.44, 12.84, 12.9], [12.25, 3.35, 5.14], [2.2, 10.1, 3.58], [10.53, 10.02, 2.4], [14.11, 7.75, 10.23], [4.51, 4.85, 4.72], [7.58, 11.45, 10.15], [3.58, 12.38, 8.68], [14.36, 0.33, 9.78], [13.97, 1.21, 3.96], [12.75, 12.85, 0.39], [14.04, 14.54, 6.82], [5.81, 10.79, 6.28], [2.46, 2.06, 10.04]], "Te": [[10.51, 7.32, 4.69], [5.89, 12.82, 0.21], [13.16, 5.95, 7.27], [1.75, 13.55, 0.79], [2.34, 8.64, 7.72], [10.64, 9.77, 9.36], [6.61, 2.53, 5.84], [14.57, 5.08, 3.28], [7.06, 5.78, 2.88], [9.91, 5.6, 8.34], [10.04, 3.27, 3.28], [2.48, 4.12, 6.65], [5.28, 11.48, 3.43], [7.67, 13.4, 7.15], [3.41, 0.54, 7.69], [2.11, 9.55, 0.79], [4.57, 5.91, 13.95], [7.53, 10.21, 12.69], [12.93, 4.04, 0.37], [2.94, 1.0, 12.67], [5.53, 9.69, 9.22], [11.7, 14.34, 3.27], [4.97, 3.6, 10.07], [5.94, 6.45, 6.85], [6.75, 2.36, 1.24], [1.62, 8.19, 12.01], [14.19, 8.91, 4.14], [11.85, 6.52, 11.69], [11.55, 0.07, 12.92], [12.87, 8.23, 0.86], [13.6, 11.01, 12.99], [8.82, 1.0, 10.44], [1.62, 12.18, 10.65], [10.55, 2.1, 7.08], [5.51, 14.19, 4.15], [0.88, 12.13, 6.64], [5.55, 13.44, 10.67], [2.9, 2.48, 3.36]]}}, "density": {"method": "The volume that VASP's r²SCAN+rVV10 gave after the learned potential's quench.", "known_error": "It was about 4% under the measured density in 32 chalcogenide glasses and films.", "g_per_cm3": 5.93}, "thermal_conductivity": {"method": "Calculated by the harmonic theory of Allen and Feldman, in r²SCAN+rVV10 without spin, by our plane-wave PAW DFT code. That relaxed the cell's atoms again at its volume, to 0.003 eV/Å, and found its force constants by perturbation theory, at 300 eV and Γ. They were interpolated to 4×4×4 wavevectors. The long-ranged forces of the Born charges are left out in this cell, where the filled and empty levels at that k-point, which may be a defect's, lie within 0.5 eV, and the levels there are smeared by 0.05 eV. A mode's diffusivity sums its couplings to the others by the heat flux, and we gave that sum's delta function a Gaussian's standard deviation of 0.31 meV, which is four spacings of the lower half of the modes. The modes have Bose–Einstein statistics, and the structure is frozen at every temperature. Anharmonicity, the long free paths of sound waves, any electrons' heat and a film's interfaces are left out.", "known_error": "It usually reads low, and it failed its check on changes. For about 35 chalcogenide glasses and films at room temperature, it gave a median of about 0.75 of the measured value, and 0.6 to 1.15 for eight in ten. Most bulk selenides read about 0.7, as did Ge₂Sb₂Te₅, the best-measured film, while one laboratory's films and two Te-rich glasses mostly read high. It followed the changes among bulk Ge–Ga–Se glasses, but among like tellurides it did worse than assuming none. Other temperatures are unchecked, and many such glasses soften or crystallise below 600 K.", "cautions": ["Some of these results are doubtful; see the notes after them."], "at_300_k_w_per_m_k": 0.19, "along_x_y_and_z_at_300_k_w_per_m_k": [0.172, 0.186, 0.212], "by_temperature_w_per_m_k": {"100 K": 0.178, "150 K": 0.185, "200 K": 0.188, "250 K": 0.19, "300 K": 0.19, "400 K": 0.191, "500 K": 0.191, "600 K": 0.191}, "notes_on_the_results": {"cautions": ["In this cell, some interpolated modes away from Γ are imaginary, and are left out."]}}, "notes_on_the_results": {"remarks": ["3 of the 6 melts showed Bragg peaks at first, and ended amorphous only when cooled again, faster."]}, "run_times": ["r²SCAN+rVV10 relaxation, perturbation theory and Allen–Feldman sums in our DFT code (98 atoms): 1,020 s on 16 vCPUs (AMD EPYC)."]}